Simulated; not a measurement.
{"formula": "Y8Ru3Pt2", "space_group": "Cmmm", "property": "orbital make-up of the electronic states", "method": {"name": "r²SCAN, with Löwdin's projections of the states", "program": "our DFT code", "known_error": "In our tests on 61 crystals, our DFT code and VASP agreed within 0.05 eV on a centre and 1 point on a share nine times in ten, but another choice of orbitals often changes a share by 10 to 60% of itself, and typically moves a centre by 0.1 eV, or by 0.3 for an early metal's d and 0.7 for a metal's p."}, "notes": ["Our DFT code projects the states on free atoms' orbitals, made orthogonal by Löwdin's method, and our own script averages over energy, so counts and shares are approximate.", "A shell's centre is the mean energy of the middle 80% of its filled states, over all its element's atoms, and its marks are the means around their 10% and 90% points. Its count includes its share of the bonds, so a formally empty shell has one too.", "Energies are from the Fermi level, and states are counted down to −12 eV, or −17 for Y 4d. A shell may have gaps between its marks, so its centre is a mean and needn't be a level. Weight in a distant band can pull a mark far out, and the centre too.", "Densities of states are of both spins, and are converged to about 5%, except beside narrow peaks and in dips. Those at the Fermi level are averaged over about 0.1 eV, so beside a steep edge they take in its tail.", "The rest of the states lies in shells that aren't named, such as most elements' outer s, or in no orbital, as between the atoms. Most metals' empty p shells aren't projected on, so their neighbours' counts and shares take in part of that weight.", "The d shell of Y is wide enough to take in part of the neighbours' states, so its weight in the filled states and at the Fermi level can be too high.", "These states are calculated without spin–orbit coupling, which would split Pt 5d."], "structure": {"cell": {"a": 9.641, "b": 13.674, "c": 4.823}, "sites": [["Y", "4i", 0, 0.1193, 0], ["Y", "4i", 0, 0.3785, 0], ["Y", "8q", 0.2499, 0.1197, 0.5], ["Ru", "2c", 0.5, 0, 0.5], ["Ru", "4g", 0.2512, 0, 0], ["Pt", "4j", 0, 0.2504, 0.5]], "relaxed_in": "r²SCAN", "starting_structure": "a calculated one from the Alexandria database"}, "values": {"filled_shells": {"Y 4d": {"electrons_per_atom": 2.0, "centre_eV": -1.95, "lower_mark_eV": -3.9, "upper_mark_eV": -0.4}, "Ru 4d": {"electrons_per_atom": 7.5, "centre_eV": -1.79, "lower_mark_eV": -2.7, "upper_mark_eV": -1.0}, "Pt 5d": {"electrons_per_atom": 9.0, "centre_eV": -3.73, "lower_mark_eV": -4.0, "upper_mark_eV": -3.1}}, "states_at_the_fermi_level_per_eV_per_atom": 0.52, "mean_states_per_eV_per_atom_in_ranges_from_the_fermi_level": {"−1.5 to 0 eV": 0.85, "−0.3 to 0 eV": 0.5, "0 to 0.3 eV": 0.53, "0 to 1.5 eV": 0.7}, "shares_at_the_fermi_level_percent": {"Y 4d": 63, "Ru 4d": 10, "Pt 5d": 2, "the rest": 25}, "states_at_the_fermi_level_per_eV_per_atom_of_its_element": {"Y 4d": 0.54, "Ru 4d": 0.22, "Pt 5d": 0.06}}, "ground_state": {"method": "r²SCAN", "program": "our DFT code", "energy_above_hull_meV_per_atom": 23, "magnetic_order": "none"}, "notes_on_the_results": {"notes": ["Within 1.5 eV of the Fermi level the density of states, per eV and atom and averaged over about 0.1 eV, is highest (1.47) at −1.40 eV. It stays above half of that from −2.68 to −0.88 eV, which reaches beyond those 1.5 eV. Within 1.5 eV of the Fermi level it is lowest (0.49) at −0.20 eV."]}, "run_times": {"this_property": ["Our DFT code, r²SCAN single point with density of states (13 atoms, 200 k-points, 1,134-point k-mesh for the density of states): 49 s on 16 vCPUs (AMD EPYC)."]}}